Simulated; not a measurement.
{"title": "Selective deposition: binding and first reactions of MoCp₂H₂ [bis(cyclopentadienyl)dihydridomolybdenum] on Cu₂O(100) with 5.6 bridging OH per nm² (a model of copper's native oxide)", "notation": "A star marks what is bound to the surface. Cp is cyclopentadienyl.", "series": [{"series": "Selective deposition: MoCp₂H₂ [bis(cyclopentadienyl)dihydridomolybdenum] on each surface", "what_changes": "the surface"}, {"series": "Selective deposition: each precursor on Cu₂O(100) with 5.6 bridging OH per nm² (a model of copper's native oxide)", "what_changes": "the precursor"}], "method": {"slab": "The slab was cut from the bulk crystal, with 4 planes of Cu, and an H on each outer O of both sides, so that every Cu is Cu(I) with two bonds. The whole slab was relaxed, and its lower half then held. Three anneals of 1.5 ps from 550 K in r²SCAN+rVV10 found no lower form. For this record DFT relaxed all but the 56 held atoms of the slab's 120 (Cu₆₄H₁₆O₄₀), in a periodic cell of 11.96 by 11.96 Å at 90° (1.43 nm²) that is 30 Å high.", "dft": "Plane-wave PAW DFT, with a cutoff of 540 eV (around which the plane waves fade out), the Γ point alone, Gaussian smearing of 0.01 eV and a dipole correction. Each gas is one molecule in a box, at the same cutoff. Structures were converged on r²SCAN+rVV10's own forces, to 0.03 eV/Å unless a doubt says otherwise, by our optimiser, in which a learned potential only chooses the next point. Each energy is then a single point with a search for lower electronic states, magnetic ones included. The values in HSE06-D3(BJ), optB88-vdW and rev-vdW-DF2 are such single points on r²SCAN+rVV10's structures, and not those methods' own minima or saddles. ωB97M-V was run only where r²SCAN+rVV10 gives the slab a gap of over 1.2 eV in all the states concerned.", "search_for_poses": "Poses of the whole molecule were proposed by the learned potential PET-MAD-S 1.6.0 and another learned potential, from 240 starts and by brief heating. DFT relaxed 7 of the lowest. The bound state is the lowest that stayed whole, of those and of the reactions' own starts, and a lower one may exist.", "search_for_reactions": "The sorts of reaction were chosen by rule, from the molecule's groups and the face's sites. Each was searched with the potential PET-MAD (PET-MAD-S 1.6, learned from r²SCAN without spin), with D3(BJ) added, from many docked starts at a few sites of each kind and from the lowest poses, by climbing from half-made bonds and by driving them. A second search with a learned potential proposed further paths. DFT followed the likeliest paths of the likeliest sorts, going by their tops and by how firmly their products are held. A product is its own path's, where one was joined, and a lower one may lie at another site. A saddle has a negative curvature in DFT, and was followed down on both sides unless its outcome says otherwise. No barrier was searched for between the gas, the bound state and a path's own start. A lower path, or another reaction altogether, may exist.", "warnings": "The optimiser's points go through the program's interface for dynamics, which can warn of a trajectory's energy whenever the search jumps to an unrelated structure. A real change of electronic state at a given structure shows against its single point, and is then listed as a doubt.", "states": "All of these are r²SCAN+rVV10's, unless a key names another method. An atom's number is its place in the cell, and a bonded neighbour is any atom within about 1.3 times the sum of the covalent radii, which at a saddle can be a mere contact. Energies count from the surface before the step, with any arriving gas far away. An imaginary wavenumber is from DFT's curvature along a direction that the optimiser's model gave, so its size is a lower limit. Atoms' moments are Hirshfeld's. A slab's gap and edges are those of the whole thin slab at its k-points, surface states and underside included, so they aren't the material's own. Where a molecule has no bound empty level, its LUMO is a state of its box. The dipole is the whole cell's, and is positive where its positive end is on top. Lists of vibrations hold the other atoms still, and so can give a smaller imaginary one. Positions are those of the molecule and the atoms that hold it, with the vacuum along +z."}, "known_errors": ["This method's transition states missed our check against measurements: r²SCAN+rVV10 put 18 of 19, mostly of small molecules on silicon and metals, lower against the gas than experiments do, and was off by 0.38 eV on average (76% of their mean size, or 3.7 decades in a rate at 250 °C), and rev-vdW-DF2 by 0.30 eV (59%). A second check judged r²SCAN+rVV10's mean errors by pass marks that we fixed beforehand. Its measurements are mostly of small molecules, and its desorptions mostly of weakly bound ones, near 200 K. The 55 free-energy barriers to desorption from metals were 22% off, mostly too high, which passes, but is no better than guessing one value for all (rev-vdW-DF2 was 30% off, mostly too low, and misses). Without Au and Ag r²SCAN+rVV10's error is 32%, which would miss. The 31 on bare oxides and graphite were 18% off, which passes (rev-vdW-DF2 was 29% off, and misses). The 20 prefactors of desorption were 1.5 decades off, mostly too high, which only just passes, but is no better than guessing one value for all. The 16 free-energy barriers to a first reaction on metals were 26% off, mostly too low, which misses (rev-vdW-DF2 was 26% off, mostly too low, and misses). The 14 free-energy barriers to a layer's decomposition on metals were 51% off, mostly too high, which misses, and is no better than guessing one value for all (rev-vdW-DF2 was 50% off, and misses). The worst was four times too high, in a perfect layer that left its fragments no free site, and 3 more layers gave no value. The 10 chances that a precursor reacts at a collision were 4.2 decades off, too high in 8, which misses, and is no better than guessing one value for all (rev-vdW-DF2 was 4.0 decades off, too high in 8, and misses). About half of those references are our estimates from the dose that saturates a face, whereas the calculation is for its best site. The 12 chances that H₂ or CH₄ reacts at a collision with a metal were 1.6 decades off, too high in 12, which passes (rev-vdW-DF2 was 1.0 decades off, too high in 10, and passes). The 43 full layers' densities were 27% off, which misses. On metals the outcome was right for 42 of 43 molecules that react on heating, and 18 of 27 that leave whole, which misses. Another 5 of its slowest cases hadn't ended. No rate was checked for a precursor of Mo, Ru or Hf, on a native oxide, or for any precursor on a layer.", "In r²SCAN+rVV10, 39 bound states moved by 0.02 eV on average (1% of the binding), and by 0.2 eV at most. The tops of 34 fastest reactions moved by 0.11 eV (11% of the barrier): four were lower by 0.1 to 0.5 eV, and three were higher, the worst by 0.8 and 1.2 eV. Once a slower reaction's top fell by 0.5 eV, which made it the fastest. Both searches share their potentials and their rules for sites, so they can miss the same path.", "Outside the rates, energies are electronic ones, extrapolated to no smearing, with no zero-point, thermal or entropy terms and no spin–orbit coupling. They hold for this slab and coverage, and the slab's size wasn't varied for this case.", "The face is one ideal slab, without steps, defects or impurities other than any that its description names, and it carries one such molecule in each cell.", "These are calculated steps on ideal slabs, and no forecast of whether or where a film grows, even where the methods agree. A rule that we built on such steps called 22 of 50 published cases of selective deposition rightly (44%), where always saying “no selectivity” gets 25."], "doubts": ["A real native oxide is disordered, can have Cu(II) at its top, and has the metal beneath it. This slab has none of those, and no Cu that lacks a bond."], "binding": {"value": {"quantity": "adsorption energy, which is negative where it binds. With its sign turned it's the barrier to desorption, if none lies in the way of adsorption", "eV": {"r²SCAN+rVV10": -1.07, "HSE06-D3(BJ)": -1.18, "optB88-vdW": -1.06, "rev-vdW-DF2": -0.86}, "agreement": "The slab's 4 methods with dispersion agree on the sign, and span 0.32 eV, or 30% of r²SCAN+rVV10's value."}, "relaxed_poses_above_the_lowest_in_r²SCAN+rVV10_eV": "0.00, 0.01, 0.22, 1.05, 1.42, 1.49, 1.64. These are the relaxations' own energies, before any search for a lower magnetic state.", "held_by": "3 dihydrogen bonds between its H and the face's H", "shortest_distances_Å": {"its H to the face's H": 1.82}, "its_most_stretched_bond": "Mo–C, by 5%", "states": {"the surface alone": {"bonded_neighbours_Å": {"Cu91": "O74 1.84, O99 1.85", "H118": "O102 0.97"}, "bader_charges_e": {"Cu91": 0.59, "H118": 0.57}, "gap_eV": {"r²SCAN+rVV10": 1.15, "HSE06-D3(BJ)": 2.39}, "band_edges_from_the_vacuum_eV": {"r²SCAN+rVV10": {"highest_filled": -4.16, "lowest_empty": -3.0}, "HSE06-D3(BJ)": {"highest_filled": -4.9, "lowest_empty": -2.51}}, "dipole_e_Å": 0.01}, "the free molecule": {"bonded_neighbours_Å": {"Mo121": "H143 1.68, H142 1.68, 10 C at 2.23 to 2.33", "H138": "C133 1.08"}, "bader_charges_e": {"Mo121": 1.35, "H138": 0.06}, "homo_lumo_gap_eV": {"r²SCAN+rVV10": 3.4, "HSE06-D3(BJ)": 3.9}}, "the bound molecule": {"bonded_neighbours_Å": {"Cu91": "O74 1.84, O99 1.85, Cu59 2.75", "H118": "O102 0.98", "Mo121": "H143 1.69, H142 1.70, 10 C at 2.24 to 2.35", "H138": "C133 1.08"}, "bader_charges_e": {"Cu91": 0.6, "H118": 0.57, "Mo121": 1.34, "H138": 0.07, "sum over the atoms from the gas": 0.04}, "gap_eV": {"r²SCAN+rVV10": 1.15, "HSE06-D3(BJ)": 2.39}, "dipole_e_Å": 0.46}}, "vibrations": {"method": "r²SCAN+rVV10, harmonic, with imaginary wavenumbers written as negative", "moving_atoms": "C10H12Mo", "zero_point_energy_less_the_reactants_eV": 0.02, "wavenumbers_per_cm": [3249, 3247, 3242, 3238, 3236, 3230, 3225, 3219, 3215, 3184, 1893, 1832, 1445, 1444, 1443, 1442, 1392, 1384, 1374, 1362, 1272, 1270, 1126, 1125, 1080, 1075, 1071, 1061, 1021, 1013, 1009, 1006, 962, 938, 916, 903, 884, 866, 862, 850, 848, 845, 827, 824, 815, 805, 795, 783, 763, 645, 616, 614, 611, 603, 419, 416, 372, 344, 330, 315, 166, 143, 75, 61, 59, 53, 39, 29, 24]}, "positions_Å": "Cu59 4.50 11.97 11.84; O74 2.95 8.97 12.94; Cu91 3.16 10.58 13.80; O99 3.44 11.99 14.96; O102 -0.36 8.92 14.97; H118 0.30 9.06 15.68; Mo121 1.42 10.52 17.76; C122 -0.86 10.32 17.76; C123 -0.37 10.46 19.10; C124 0.21 11.76 19.24; C125 0.07 12.42 17.99; C126 -0.58 11.54 17.09; H127 -1.39 9.48 17.34; H128 -0.46 9.73 19.89; H129 0.64 12.19 20.13; H130 0.40 13.42 17.75; H131 -0.84 11.76 16.07; C132 2.18 8.37 17.59; C133 3.14 9.17 16.92; C134 3.72 10.07 17.84; C135 3.13 9.85 19.11; C136 2.18 8.79 18.96; H137 1.64 7.54 17.16; H138 3.40 9.11 15.87; H139 4.46 10.81 17.59; H140 3.38 10.37 20.02; H141 1.59 8.35 19.75; H142 1.38 10.60 16.07; H143 2.30 11.92 17.45"}, "reactions": [{"sort": "scission of its Mo–H bond", "equation": "MoCp₂H₂ → MoH(C₅H₅)₂* + H*", "reacting_bonds": {"where_the_path's_search_began": "with the molecule's Mo brought to an OH bonded to two Cu, and its H to a Cu atom bonded to two O, across the bond between those", "bonds_to_form": ["Mo121–O97", "H142–Cu81"], "bonds_to_break": ["Mo121–H142"], "bonds_free_to_break_or_stay": ["O97–Cu81"]}, "outcome": "Two saddles were found on the path. Another proposed path has a saddle 0.44 eV lower in r²SCAN+rVV10, but was passed over, as its product was poorer or its other stages higher or not found. The product has a lower form, which a learned potential found and DFT relaxed, and the way to it wasn't calculated. The reaction energy is that form's.", "values": [{"quantity": "barrier, from the bound molecule to the highest saddle", "eV": {"r²SCAN+rVV10": 1.64, "HSE06-D3(BJ)": 2.16, "optB88-vdW": 1.71, "rev-vdW-DF2": 1.7}, "agreement": "The slab's 4 methods with dispersion span 0.52 eV, or 32% of r²SCAN+rVV10's value."}, {"quantity": "energy of the highest saddle, from the reactants apart", "eV": {"r²SCAN+rVV10": 0.57, "HSE06-D3(BJ)": 0.98, "optB88-vdW": 0.65, "rev-vdW-DF2": 0.84}, "agreement": "The slab's 4 methods with dispersion agree on the sign, and span 0.41 eV, or 72% of r²SCAN+rVV10's value."}, {"quantity": "reaction energy with all the products on the surface, from the reactants apart", "eV": {"r²SCAN+rVV10": -0.92, "HSE06-D3(BJ)": -0.79, "optB88-vdW": -0.92, "rev-vdW-DF2": -0.71}, "agreement": "The slab's 4 methods with dispersion agree on the sign, and span 0.21 eV, or 23% of r²SCAN+rVV10's value."}], "states": [{"state": "the path's start", "is": "a minimum", "energy_eV": -0.96, "lengths_Å": {"Mo121–O97": 3.88, "H142–Cu81": 2.51, "Mo121–H142": 1.7, "O97–Cu81": 1.85}, "bonded_neighbours_Å": {"Cu81": "O74 1.84, O97 1.85", "O97": "H113 0.97, Cu89 1.83, Cu81 1.85", "Mo121": "H143 1.69, H142 1.70, 10 C at 2.24 to 2.35", "H142": "Mo121 1.70"}, "bader_charges_e": {"Cu81": 0.61, "O97": -1.16, "Mo121": 1.35, "H142": -0.29, "sum over the atoms from the gas": 0.01}, "gap_eV": {"r²SCAN+rVV10": 1.15, "HSE06-D3(BJ)": 2.39}, "dipole_e_Å": 0.34}, {"state": "saddle 1", "is": "a saddle", "energy_eV": -0.71, "lengths_Å": {"Mo121–O97": 3.73, "H142–Cu81": 1.6, "Mo121–H142": 1.78, "O97–Cu81": 1.98}, "angles_deg": {"H142–Mo121–O97": 56, "Cu81–O97–Mo121": 54, "Mo121–H142–Cu81": 128, "O97–Cu81–H142": 120}, "imaginary_wavenumber_per_cm": 50, "bonded_neighbours_Å": {"Cu81": "H142 1.60, O74 1.95, O97 1.98", "O97": "H113 0.97, Cu89 1.82, Cu81 1.98", "Mo121": "H143 1.68, H142 1.78, 10 C at 2.25 to 2.37", "H142": "Cu81 1.60, Mo121 1.78"}, "bader_charges_e": {"Cu81": 0.63, "O97": -1.19, "Mo121": 1.36, "H142": -0.32, "sum over the atoms from the gas": 0.09}, "gap_eV": {"r²SCAN+rVV10": 1.13, "HSE06-D3(BJ)": 2.37}, "dipole_e_Å": 0.56}, {"state": "intermediate 1", "is": "a minimum", "energy_eV": -0.73, "lengths_Å": {"Mo121–O97": 3.77, "H142–Cu81": 1.55, "Mo121–H142": 1.82, "O97–Cu81": 1.99}}, {"state": "saddle 2", "is": "a saddle", "energy_eV": 0.57, "lengths_Å": {"Mo121–O97": 2.67, "H142–Cu81": 1.52, "Mo121–H142": 3.63, "O97–Cu81": 1.92}, "angles_deg": {"H142–Mo121–O97": 64, "Cu81–O97–Mo121": 74, "Mo121–H142–Cu81": 47, "O97–Cu81–H142": 170}, "imaginary_wavenumber_per_cm": 83, "bonded_neighbours_Å": {"Cu81": "H142 1.52, O97 1.92, O74 2.17, Mo121 2.82", "O97": "H113 0.97, Cu89 1.86, Cu81 1.92", "Mo121": "H143 1.72, 10 C at 2.24 to 2.33, Cu81 2.82", "H142": "Cu81 1.52, Cu91 1.84"}, "bader_charges_e": {"Cu81": 0.62, "O97": -1.18, "Mo121": 1.36, "H142": -0.3, "sum over the atoms from the gas": 0.0}, "moments_muB": {"cell": 0.0, "Mo121": -0.18, "Cu81": 0.11}, "gap_eV": {"r²SCAN+rVV10": 0.78, "HSE06-D3(BJ)": 1.62}, "dipole_e_Å": 0.6, "other_bonds_since_the_reactants": "Cu91–H142 formed"}, {"state": "the path's end", "is": "a minimum", "energy_eV": 0.35, "lengths_Å": {"Mo121–O97": 2.26, "H142–Cu81": 1.51, "Mo121–H142": 3.96, "O97–Cu81": 2.04}, "bonded_neighbours_Å": {"Cu81": "H142 1.51, H143 1.71, O97 2.04, O74 2.19", "O97": "H113 0.98, Cu89 1.89, Cu81 2.04, Mo121 2.26", "Mo121": "H143 1.77, 10 C at 2.23 to 2.38, O97 2.26", "H142": "Cu81 1.51"}, "bader_charges_e": {"Cu81": 0.55, "O97": -1.19, "Mo121": 1.45, "H142": -0.33, "sum over the atoms from the gas": 0.19}, "gap_eV": {"r²SCAN+rVV10": 0.85, "HSE06-D3(BJ)": 1.78}, "dipole_e_Å": 0.64, "other_bonds_since_the_reactants": "Cu81–H143 formed"}, {"state": "the settled product", "bonded_neighbours_Å": {"Cu81": "H142 1.55, O74 1.87, Cu65 2.64, Cu57 2.67", "O97": "H113 0.97, Mo121 2.10, Cu89 2.17", "Mo121": "H143 1.68, O97 2.10, 10 C at 2.24 to 2.40", "H142": "Cu81 1.55, Cu89 1.56"}, "bader_charges_e": {"Cu81": 0.4, "O97": -1.21, "Mo121": 1.55, "H142": -0.28}, "gap_eV": {"r²SCAN+rVV10": 1.16, "HSE06-D3(BJ)": 2.36}, "dipole_e_Å": 0.59}], "vibrations_at_its_top": {"method": "r²SCAN+rVV10, harmonic, with imaginary wavenumbers written as negative", "moving_atoms": "C10H14CuMoO2", "zero_point_energy_less_the_reactants_eV": -0.05, "wavenumbers_per_cm": [3707, 3605, 3248, 3244, 3239, 3230, 3227, 3221, 3217, 3193, 3170, 3170, 1755, 1712, 1452, 1441, 1429, 1423, 1389, 1379, 1363, 1353, 1280, 1267, 1118, 1115, 1090, 1074, 1066, 1057, 1026, 1014, 1001, 995, 968, 936, 928, 911, 895, 882, 865, 854, 850, 843, 839, 837, 827, 825, 788, 784, 784, 755, 644, 611, 608, 605, 596, 587, 561, 530, 480, 438, 420, 399, 380, 362, 356, 341, 327, 295, 200, 195, 167, 159, 125, 110, 90, 74, 66, 61, 49, 40, 32, -98]}, "positions_Å": {"saddle 2": "O74 3.02 8.72 13.05; Cu81 2.88 8.01 15.10; Cu89 3.28 4.79 13.73; Cu91 2.95 10.36 13.95; O97 3.60 6.26 14.82; H113 4.57 6.37 14.84; Mo121 2.88 6.37 17.39; C122 0.98 5.68 18.45; C123 0.56 6.21 17.20; C124 1.19 5.45 16.18; C125 1.97 4.40 16.76; C126 1.83 4.55 18.18; H127 0.67 6.03 19.42; H128 -0.06 7.08 17.05; H129 1.14 5.68 15.12; H130 2.52 3.63 16.24; H131 2.26 3.91 18.93; C132 5.10 6.05 17.77; C133 4.92 7.42 17.43; C134 4.12 8.06 18.42; C135 3.75 7.08 19.37; C136 4.37 5.84 18.99; H137 5.71 5.33 17.25; H138 5.33 7.92 16.56; H139 3.81 9.09 18.41; H140 3.15 7.25 20.25; H141 4.32 4.92 19.53; H142 2.51 9.44 15.49; H143 2.27 7.90 16.88", "the settled product": "Cu57 4.46 5.96 11.89; Cu65 1.45 5.96 11.83; O74 2.98 8.94 12.97; Cu81 2.89 7.20 13.66; Cu89 2.89 4.81 13.96; O97 3.08 3.63 15.76; H113 3.93 3.17 15.63; Mo121 2.94 4.07 17.82; C122 1.47 3.31 19.33; C123 1.03 2.75 18.09; C124 2.03 1.86 17.63; C125 3.11 1.86 18.54; C126 2.75 2.75 19.61; H127 0.90 3.96 19.97; H128 0.11 2.97 17.57; H129 2.02 1.34 16.69; H130 4.00 1.26 18.47; H131 3.33 2.90 20.51; C132 5.10 4.89 18.02; C133 4.50 5.69 17.02; C134 3.38 6.35 17.55; C135 3.27 6.00 18.93; C136 4.34 5.10 19.22; H137 5.99 4.29 17.92; H138 4.79 5.70 15.98; H139 2.73 7.01 17.01; H140 2.55 6.40 19.63; H141 4.59 4.70 20.19; H142 2.72 6.13 14.76; H143 1.60 4.86 17.18"}}, {"sort": "exchange of its C₅H₅ with the face's O–H", "equation": "O–H* + MoCp₂H₂ → O–MoH₂(C₅H₅)* + CpH, with that O pulled off the face", "reacting_bonds": {"where_the_path's_search_began": "at an OH bonded to two Cu, with that group's own hydrogen", "bonds_to_form": ["H113–C125", "Mo121–O97"], "bonds_to_break": ["O97–H113"], "bonds_free_to_break_or_stay": ["Mo121–C122", "Mo121–C123", "Mo121–C124", "Mo121–C125", "Mo121–C126"]}, "outcome": "Three saddles were found on the path. The energy with all the products on the surface is that of intermediate 4, which lies below the path's end.", "doubts": ["Some of these results are doubtful; see the notes after them."], "values": [{"quantity": "barrier, from the bound molecule to the highest saddle", "eV": {"r²SCAN+rVV10": 1.77, "HSE06-D3(BJ)": 2.2, "optB88-vdW": 1.85, "rev-vdW-DF2": 1.87}, "agreement": "The slab's 4 methods with dispersion span 0.43 eV, or 24% of r²SCAN+rVV10's value."}, {"quantity": "energy of the highest saddle, from the reactants apart", "eV": {"r²SCAN+rVV10": 0.69, "HSE06-D3(BJ)": 1.01, "optB88-vdW": 0.78, "rev-vdW-DF2": 1.01}, "agreement": "The slab's 4 methods with dispersion agree on the sign, and span 0.32 eV, or 46% of r²SCAN+rVV10's value."}, {"quantity": "reaction energy with all the products on the surface, from the reactants apart", "eV": {"r²SCAN+rVV10": -0.51, "HSE06-D3(BJ)": -0.46, "optB88-vdW": -0.67, "rev-vdW-DF2": -0.3}, "agreement": "The slab's 4 methods with dispersion agree on the sign, and span 0.37 eV, or 73% of r²SCAN+rVV10's value."}, {"quantity": "reaction energy with the by-product in the gas, from the reactants apart", "eV": {"r²SCAN+rVV10": 0.08, "HSE06-D3(BJ)": 0.21, "optB88-vdW": -0.03, "rev-vdW-DF2": 0.2}, "agreement": "The slab's 4 methods with dispersion lie on both sides of zero, and span 0.24 eV, about a value near zero."}, {"quantity": "desorption energy of the by-product, which includes the surface's relaxation afterwards, with no barrier searched for", "eV": {"r²SCAN+rVV10": 0.59, "HSE06-D3(BJ)": 0.67, "optB88-vdW": 0.63, "rev-vdW-DF2": 0.5}, "agreement": "The slab's 4 methods with dispersion agree on the sign, and span 0.17 eV, or 29% of r²SCAN+rVV10's value."}], "notes": ["Where two minima follow each other on the path, the saddle between them wasn't located. They can differ in conformation or in bonding.", "HSE06-D3(BJ)'s values are less sure, since the program warned of saddle 2 (unconfirmed state)."], "states": [{"state": "saddle 1", "is": "a saddle", "energy_eV": 0.69, "lengths_Å": {"H113–C125": 3.64, "Mo121–O97": 2.47, "O97–H113": 0.97, "Mo121–C122": 2.84, "Mo121–C123": 2.36, "Mo121–C124": 2.21, "Mo121–C125": 2.34, "Mo121–C126": 2.81}, "angles_deg": {"O97–H113–C125": 89, "Mo121–C125–H113": 55, "H113–O97–Mo121": 113, "C122–Mo121–O97": 65, "C123–Mo121–O97": 89, "C124–Mo121–O97": 119, "C125–Mo121–O97": 102, "C126–Mo121–O97": 72}, "imaginary_wavenumber_per_cm": 132, "bonded_neighbours_Å": {"O97": "H113 0.97, Cu81 1.94, Mo121 2.47", "H113": "O97 0.97", "Mo121": "H143 1.67, H142 1.96, 8 C at 2.21 to 2.42, O97 2.47", "C122": "H127 1.08, C126 1.37, C123 1.45", "C123": "H128 1.08, C124 1.43, C122 1.45, Mo121 2.36", "C124": "H129 1.08, C123 1.43, C125 1.43, Mo121 2.21", "C125": "H130 1.08, C124 1.43, C126 1.44, Mo121 2.34", "C126": "H131 1.08, C122 1.37, C125 1.44"}, "bader_charges_e": {"O97": -1.23, "H113": 0.57, "Mo121": 1.48, "C122": -0.05, "C123": -0.15, "C124": -0.14, "C125": -0.19, "C126": -0.07}, "gap_eV": {"r²SCAN+rVV10": 0.84, "HSE06-D3(BJ)": 1.72}, "dipole_e_Å": 0.24, "other_bonds_since_the_reactants": "Cu81–H142 and Cu89–H142 formed, and Cu89–O97 parted"}, {"state": "the surface after the step", "is": "a minimum", "lengths_Å": {"Mo121–O97": 1.7}, "bonded_neighbours_Å": {"O97": "Mo121 1.70", "Mo121": "O97 1.70, H143 1.77, H142 1.84, C136 2.22, C135 2.28, C132 2.34, C134 2.52, C133 2.55"}, "bader_charges_e": {"O97": -0.9, "Mo121": 1.63}, "gap_eV": {"r²SCAN+rVV10": 1.15, "HSE06-D3(BJ)": 2.37}, "band_edges_from_the_vacuum_eV": {"r²SCAN+rVV10": {"highest_filled": -3.9, "lowest_empty": -2.75}, "HSE06-D3(BJ)": {"highest_filled": -4.62, "lowest_empty": -2.24}}, "dipole_e_Å": 0.21, "other_bonds_since_the_reactants": "Cu81–H142, Cu89–H142 and Cu89–H143 formed, and Cu81–O97 and Cu89–O97 parted"}, {"state": "the products together on the surface", "bonded_neighbours_Å": {"O97": "Mo121 1.71", "H113": "C125 1.10", "Mo121": "O97 1.71, H143 1.77, H142 1.84, C136 2.22, C135 2.28, C132 2.34, C134 2.51, C133 2.55", "C122": "H127 1.08, C126 1.35, C123 1.46", "C123": "H128 1.08, C124 1.35, C122 1.46", "C124": "H129 1.08, C123 1.35, C125 1.49", "C125": "H130 1.10, H113 1.10, C124 1.49, C126 1.49", "C126": "H131 1.08, C122 1.35, C125 1.49"}, "bader_charges_e": {"O97": -0.92, "H113": 0.1, "Mo121": 1.63, "C122": -0.06, "C123": -0.04, "C124": -0.05, "C125": 0.0, "C126": -0.08}, "gap_eV": {"r²SCAN+rVV10": 1.15, "HSE06-D3(BJ)": 2.37}, "dipole_e_Å": 0.26}], "notes_on_the_results": {"doubts": ["By the path's end, Cu81–H142 and Cu89–H142 formed, and Mo121–H142 parted too."]}}, {"sort": "exchange of its H with the face's O–H", "equation": "O–H* + MoCp₂H₂ → O–MoH(C₅H₅)₂* + H₂", "outcome": "DFT joined no sound path from the reactants to the product. A proposed top converged to a saddle, which wasn't followed down.", "doubts": ["Some of these results are doubtful; see the notes after them."], "values": [{"quantity": "barrier, from the bound molecule to the highest saddle", "eV": {"r²SCAN+rVV10": 2.15, "HSE06-D3(BJ)": 2.72, "optB88-vdW": 2.08, "rev-vdW-DF2": 2.12}, "agreement": "The slab's 4 methods with dispersion span 0.64 eV, or 30% of r²SCAN+rVV10's value."}, {"quantity": "energy of the highest saddle, from the reactants apart", "eV": {"r²SCAN+rVV10": 1.08, "HSE06-D3(BJ)": 1.54, "optB88-vdW": 1.02, "rev-vdW-DF2": 1.26}, "agreement": "The slab's 4 methods with dispersion agree on the sign, and span 0.52 eV, or 48% of r²SCAN+rVV10's value."}, {"quantity": "reaction energy with the by-product in the gas, from the reactants apart", "eV": {"r²SCAN+rVV10": -0.35, "HSE06-D3(BJ)": -0.13, "optB88-vdW": -0.41, "rev-vdW-DF2": -0.15}, "agreement": "The slab's 4 methods with dispersion agree on the sign, and span 0.28 eV, or 80% of r²SCAN+rVV10's value."}], "notes": ["HSE06-D3(BJ)'s values are less sure, since the program warned of the saddle (unconfirmed state)."], "states": [{"state": "the saddle", "lengths_Å": {"H115–H143": 0.79, "Mo121–O99": 3.01, "O99–H115": 1.73, "Mo121–H143": 2.34}, "imaginary_wavenumber_per_cm": 468, "bonded_neighbours_Å": {"O99": "Cu83 1.78, Cu91 1.80", "H115": "H143 0.79", "Mo121": "H142 1.74, 10 C at 2.24 to 2.35", "H143": "H115 0.79"}, "bader_charges_e": {"O99": -1.08, "H115": 0.15, "Mo121": 1.4, "H143": -0.17}, "gap_eV": {"r²SCAN+rVV10": 0.76, "HSE06-D3(BJ)": 1.67}, "dipole_e_Å": 0.81}, {"state": "the surface after the step", "is": "a minimum", "lengths_Å": {"Mo121–O101": 2.09}, "bonded_neighbours_Å": {"O101": "Cu93 1.81, Cu85 1.81, Mo121 2.09", "Mo121": "H142 1.69, O101 2.09, 10 C at 2.24 to 2.40"}, "bader_charges_e": {"O101": -1.14, "Mo121": 1.58}, "gap_eV": {"r²SCAN+rVV10": 1.03, "HSE06-D3(BJ)": 2.09}, "band_edges_from_the_vacuum_eV": {"r²SCAN+rVV10": {"highest_filled": -3.44, "lowest_empty": -2.41}, "HSE06-D3(BJ)": {"highest_filled": -4.0, "lowest_empty": -1.9}}, "dipole_e_Å": 0.49}], "notes_on_the_results": {"doubts": ["Its saddle is DFT's version of a proposed path's top, and wasn't joined to the reactants and the product, so a higher one may lie on the way."]}}], "rates": {"about": "Rates are by transition-state theory, from each named method's energies on r²SCAN+rVV10's structures, with a value for each temperature. The spread is the range of the methods' logarithms. rev-vdW-DF2 and optB88-vdW are close kin, so their agreement shows little. Gases are ideal, with their translation, rigid rotation, symmetry number and spin. Calculated vibrations are r²SCAN+rVV10's harmonic ones, of the whole molecule and of the surface's light atoms that it engages. A small imaginary one counts as real, and any under 50 cm⁻¹ is raised to that. Estimated vibrations come from a rule of ours, which turns a gas's rigid motions into soft vibrations and is fitted to calculated ones, so their prefactors are only typical ones. On 919 calculated states, most of them outside that fit, it misses the free energy's thermal part by 12% on average (about 13-fold in a rate at 280 °C), and by far more with bulky ligands, so it's shifted to match a like calculated state where there is one. Every site is taken to cover 0.2 nm², to match the calculated one, to ignore its neighbours and to trap each molecule that strikes it while it's empty. Desorption follows from that by detailed balance. “At once” marks a constant over kT/h, about 10¹³ s⁻¹, where this theory fails and no spread is given. A reaction's rate is how fast an unreacted site is converted for good, if that were its only reaction. A product can fall back until its by-product leaves, or until a further step uses it up, which is assumed to take a second. Only the time that a site spends unreacted is counted, so a rate can exceed that step's. The rate includes the wait for a molecule, so it can't exceed the collisions, and methods that all reach that limit may still differ on the barrier. Tunnelling, other conformers and a weakly bound molecule's free gliding are left out, so the spread isn't the whole error. These are single steps on an ideal face, and not rates of growth.", "celsius": [150, 250, 350, 450], "gas_pressure_Pa": 10, "log10_collisions_with_a_site_per_second": [4.2, 4.2, 4.1, 4.1], "the_whole_molecule": {"vibrations": "calculated", "entropy_of_adsorption_J_per_mol_K_at_250_C_and_1_bar": -176, "desorption": {"log10_prefactor_per_second_at_250_C": 17.1, "arrhenius_activation_energy_eV_at_250_C": {"r²SCAN+rVV10": 0.96, "rev-vdW-DF2": 0.76, "optB88-vdW": 0.95, "HSE06-D3(BJ)": 1.08}, "log10_rate_constant_per_second": {"r²SCAN+rVV10": [5.6, 7.9, 9.3, 10.4], "rev-vdW-DF2": [8.1, 9.9, 11.0, 11.8], "optB88-vdW": [5.7, 7.9, 9.4, 10.4], "HSE06-D3(BJ)": [4.3, 6.8, 8.4, 9.6], "spread": [3.8, 3.1, 2.6, 2.2]}}, "log10_share_of_sites_taken_if_it_did_not_react": {"r²SCAN+rVV10": [-1.4, -3.7, -5.2, -6.3], "rev-vdW-DF2": [-3.9, -5.7, -6.9, -7.7], "optB88-vdW": [-1.5, -3.8, -5.3, -6.3], "HSE06-D3(BJ)": [-0.3, -2.6, -4.3, -5.5], "spread": [3.6, 3.1, 2.6, 2.2]}}, "reactions": [{"equation": "MoCp₂H₂ → MoH(C₅H₅)₂* + H*", "note": "By r²SCAN+rVV10 at 350 °C its product mostly falls back, so its rate rests on the assumed further step, and would be higher if that is quicker.", "vibrations": "calculated", "over_its_transition_state_from_the_bound_molecule": {"log10_prefactor_per_second_at_250_C": 12.3, "arrhenius_activation_energy_eV_at_250_C": {"r²SCAN+rVV10": 1.58, "rev-vdW-DF2": 1.65, "optB88-vdW": 1.66, "HSE06-D3(BJ)": 2.11}, "log10_rate_constant_per_second": {"r²SCAN+rVV10": [-6.5, -2.9, -0.5, 1.3], "rev-vdW-DF2": [-7.3, -3.5, -1.0, 0.9], "optB88-vdW": [-7.4, -3.7, -1.1, 0.8], "HSE06-D3(BJ)": [-12.8, -8.0, -4.7, -2.4], "spread": [6.3, 5.1, 4.2, 3.7]}}, "log10_reverse_rate_constant_per_second": {"r²SCAN+rVV10": [-4.0, -0.7, 1.5, 3.0], "rev-vdW-DF2": [-4.7, -1.3, 1.0, 2.6], "optB88-vdW": [-4.9, -1.5, 0.8, 2.5], "HSE06-D3(BJ)": [-7.3, -3.4, -0.8, 1.1], "spread": [3.3, 2.7, 2.3, 1.9]}, "log10_rate_of_first_reaching_its_product_per_site_per_second": {"r²SCAN+rVV10": [-8.0, -6.6, -5.7, -5.0], "rev-vdW-DF2": [-11.2, -9.2, -7.9, -6.9], "optB88-vdW": [-9.0, -7.4, -6.4, -5.6], "HSE06-D3(BJ)": [-13.1, -10.6, -9.0, -7.8], "spread": [5.1, 4.0, 3.3, 2.8]}, "log10_rate_per_site_per_second_if_it_were_the_only_reaction": {"r²SCAN+rVV10": [-8.0, -6.7, -7.1, -8.0], "rev-vdW-DF2": [-11.2, -9.2, -8.9, -9.5], "optB88-vdW": [-9.0, -7.4, -7.3, -8.1], "HSE06-D3(BJ)": [-13.1, -10.6, -9.1, -9.0], "spread": [5.1, 3.9, 2.0, 1.5]}}, {"equation": "O–H* + MoCp₂H₂ → O–MoH₂(C₅H₅)* + CpH, with that O pulled off the face", "vibrations": "calculated", "over_its_transition_state_from_the_bound_molecule": {"log10_prefactor_per_second_at_250_C": 12.1, "arrhenius_activation_energy_eV_at_250_C": {"r²SCAN+rVV10": 1.75, "rev-vdW-DF2": 1.86, "optB88-vdW": 1.83, "HSE06-D3(BJ)": 2.18}, "log10_rate_constant_per_second": {"r²SCAN+rVV10": [-8.8, -4.8, -2.1, -0.1], "rev-vdW-DF2": [-10.0, -5.8, -2.9, -0.9], "optB88-vdW": [-9.7, -5.5, -2.7, -0.7], "HSE06-D3(BJ)": [-13.9, -8.9, -5.5, -3.1], "spread": [5.1, 4.1, 3.4, 3.0]}}, "log10_reverse_rate_constant_per_second": {"r²SCAN+rVV10": [-4.7, -1.8, 0.1, 1.5], "rev-vdW-DF2": [-5.9, -2.9, -0.8, 0.7], "optB88-vdW": [-7.6, -4.2, -1.9, -0.2], "HSE06-D3(BJ)": [-7.9, -4.5, -2.1, -0.4], "spread": [3.2, 2.7, 2.2, 1.9]}, "desorption_of_its_by_product": {"arrhenius_activation_energy_eV_at_250_C": {"r²SCAN+rVV10": 0.48, "rev-vdW-DF2": 0.39, "optB88-vdW": 0.53, "HSE06-D3(BJ)": 0.56}, "log10_rate_constant_per_second": {"rev-vdW-DF2": [10.9, 11.8, 12.4, 12.8], "optB88-vdW": [9.3, 10.5, 11.3, 11.9], "HSE06-D3(BJ)": [8.9, 10.2, 11.1]}}, "log10_chance_that_a_colliding_molecule_reacts_before_it_leaves": {"r²SCAN+rVV10": [-14.4, -12.6, -11.4, -10.5], "rev-vdW-DF2": [-18.2, -15.7, -13.9, -12.7], "optB88-vdW": [-15.5, -13.5, -12.1, -11.1], "HSE06-D3(BJ)": [-18.2, -15.7, -14.0, -12.7], "spread": [3.8, 3.1, 2.6, 2.2]}, "log10_rate_per_site_per_second_if_it_were_the_only_reaction": {"r²SCAN+rVV10": [-10.2, -8.5, -7.3, -6.4], "rev-vdW-DF2": [-13.9, -11.5, -9.8, -8.6], "optB88-vdW": [-11.2, -9.3, -8.0, -7.0], "HSE06-D3(BJ)": [-14.2, -11.5, -9.8, -8.6], "spread": [4.0, 3.0, 2.5, 2.2]}}, {"equation": "O–H* + MoCp₂H₂ → O–MoH(C₅H₅)₂* + H₂", "vibrations": "calculated and estimated", "over_its_transition_state_from_the_bound_molecule": {"log10_prefactor_per_second_at_250_C": 12.3, "log10_rate_constant_per_second": {"r²SCAN+rVV10": [-13.3, -8.4, -5.1, -2.7], "rev-vdW-DF2": [-12.9, -8.1, -4.8, -2.5], "optB88-vdW": [-12.5, -7.8, -4.5, -2.2], "HSE06-D3(BJ)": [-20.1, -13.9, -9.7, -6.6], "spread": [7.6, 6.1, 5.2, 4.4]}}, "log10_rate_per_site_per_second_if_it_were_the_only_reaction": {"r²SCAN+rVV10": [-14.7, -12.1, -10.3, -8.9], "rev-vdW-DF2": [-16.8, -13.8, -11.7, -10.2], "optB88-vdW": [-14.0, -11.5, -9.8, -8.5], "HSE06-D3(BJ)": [-20.4, -16.5, -14.0, -12.1], "spread": [6.4, 5.0, 4.2, 3.6]}}]}, "run_times": ["placing of the adsorbate's starts, by geometry alone: 7 s on 4 vCPUs (Intel Xeon).", "relaxations with a learned potential, and not DFT, 2 runs (143 atoms): 3 to 53 s each on one shared H100.", "anneals by molecular dynamics, and relaxations with a learned potential, and not DFT, 5 runs (132 to 143 atoms): 44 to 69 s each on one shared H100.", "search for poses with the learned potential PET-MAD-S 1.6.0 and D3 (143 atoms): 1,314 s on 16 vCPUs (AMD EPYC).", "r²SCAN+rVV10 relaxation, with the learned potential PET-MAD choosing the steps, 19 runs (120 to 143 atoms): 49 to 671 s each on 16 vCPUs (AMD EPYC, Intel Xeon).", "r²SCAN+rVV10 single point, with a search for lower electronic states, 38 runs (120 to 143 atoms): 110 to 2,038 s each on 16 vCPUs (AMD EPYC, Intel Xeon).", "r²SCAN+rVV10 relaxation of a molecule in the DFT code, with the learned potential PET-MAD choosing the steps, 4 runs (2 to 23 atoms): 14 to 298 s each on 8 vCPUs (AMD EPYC).", "r²SCAN+rVV10 single point of a molecule in the DFT code, with a search for lower electronic states, 3 runs (2 to 23 atoms): 20 to 86 s each on 8 vCPUs (AMD EPYC).", "search for the step's paths with the learned potential PET-MAD and D3(BJ), 3 runs (143 atoms): 4,805 to 6,559 s each on 32 vCPUs (AMD EPYC, Intel Xeon).", "first guesses at the step's saddles with the learned potential PET-MAD and D3(BJ), 3 runs (143 atoms): 366 to 424 s each on 16 vCPUs (AMD EPYC).", "searches for saddles and their ends with a learned potential, and not DFT, 9 runs (143 atoms): 42 to 340 s each on one shared H100.", "turning groups about their bonds, with no energies, 3 runs: 2 s each on 4 vCPUs (AMD EPYC).", "checks of the proposed structures with the learned potential PET-MAD and D3(BJ), 3 runs (143 atoms): 295 to 2,329 s each on 8 vCPUs (AMD EPYC, Intel Xeon).", "r²SCAN+rVV10 search for saddles and their ends in the DFT code, with the learned potential PET-MAD choosing the steps, 5 runs (143 atoms): 5,766 to 28,391 s each on 32 vCPUs (AMD EPYC, Intel Xeon).", "rev-vdW-DF2 single point, with a search for lower electronic states, 6 runs (120 to 143 atoms): 61 to 319 s each on 16 vCPUs (AMD EPYC, Intel Xeon).", "optB88-vdW single point, with a search for lower electronic states, 6 runs (120 to 143 atoms): 51 to 283 s each on 16 vCPUs (AMD EPYC, Intel Xeon).", "HSE06-D3(BJ) single point, with a search for lower electronic states, 5 runs (141 to 143 atoms): 618 to 2,306 s each on 16 vCPUs (AMD EPYC, Intel Xeon).", "rev-vdW-DF2 single point of a molecule in the DFT code, with a search for lower electronic states, 3 runs (2 to 23 atoms): 26 to 53 s each on 8 vCPUs (Intel Xeon).", "optB88-vdW single point of a molecule in the DFT code, with a search for lower electronic states, 3 runs (2 to 23 atoms): 25 to 44 s each on 8 vCPUs (AMD EPYC, Intel Xeon).", "HSE06-D3(BJ) single point of a molecule in the DFT code, with a search for lower electronic states (23 atoms): 8 s on one H200.", "HSE06-D3(BJ) single point, with a search for lower electronic states (120 atoms): 22 s on one H200.", "rev-vdW-DF2 single points on 4 structures in the DFT code, with a search for lower electronic states (143 atoms): 448 s on 16 vCPUs (AMD EPYC).", "optB88-vdW single points on 4 structures in the DFT code, with a search for lower electronic states (143 atoms): 443 s on 16 vCPUs (AMD EPYC).", "HSE06-D3(BJ) single points on 4 structures in the DFT code, with a search for lower electronic states (143 atoms): 6,383 s on 16 vCPUs (Intel Xeon).", "r²SCAN+rVV10 search for saddles and their ends in the DFT code, with the learned potential PET-MAD choosing the steps, 2 runs (143 atoms): 2,284 to 10,827 s each on 16 vCPUs (AMD EPYC, Intel Xeon).", "HSE06-D3(BJ) single point of a molecule in the DFT code, with a search for lower electronic states, 2 runs (2 to 11 atoms): 25 to 55 s each on 8 vCPUs (Intel Xeon).", "rev-vdW-DF2 single points on 7 structures in the DFT code, with a search for lower electronic states (143 atoms): 884 s on 16 vCPUs (Intel Xeon).", "optB88-vdW single points on 7 structures in the DFT code, with a search for lower electronic states (143 atoms): 638 s on 16 vCPUs (AMD EPYC).", "HSE06-D3(BJ) single points on 7 structures in the DFT code, with a search for lower electronic states (143 atoms): 8,292 s on 16 vCPUs (AMD EPYC).", "search for the lowest product with the learned potential PET-MAD and D3(BJ) (143 atoms): 577 s on 16 vCPUs (Intel Xeon).", "r²SCAN+rVV10 search near a path's top in the DFT code, with the learned potential PET-MAD choosing the steps, 2 runs (143 atoms): 1,499 to 2,192 s each on 16 vCPUs (Intel Xeon).", "rev-vdW-DF2 single points on 3 structures in the DFT code, with a search for lower electronic states (143 atoms): 429 s on 16 vCPUs (AMD EPYC).", "optB88-vdW single points on 3 structures in the DFT code, with a search for lower electronic states (143 atoms): 326 s on 16 vCPUs (AMD EPYC).", "HSE06-D3(BJ) single points on 3 structures in the DFT code, with a search for lower electronic states (143 atoms): 8,133 s on 16 vCPUs (Intel Xeon).", "r²SCAN+rVV10 force constants by finite differences in the DFT code, 28 runs (120 to 143 atoms): 280 to 3,293 s each on 16 vCPUs (AMD EPYC, Intel Xeon).", "r²SCAN+rVV10 force constants by finite differences in the DFT code, 2 runs (11 to 23 atoms): 267 to 1,501 s each on 8 vCPUs (AMD EPYC, Intel Xeon)."]}